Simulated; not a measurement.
{"formula": "BaV2O6", "space_group": "C2/m", "property": "Seebeck coefficient against doping and temperature", "of": {"carriers": "electrons"}, "method": {"name": "Boltzmann equation at a constant relaxation time, on HSE06's bands with spin–orbit coupling, as our own script fitted them to its levels and r²SCAN's", "program": "The DFT code and BoltzTraP2 26.3.1", "known_error": "In our only tests with gaps over 1 eV in r²SCAN, on three oxides and TiCoSb, whose gaps reach 2.2 eV, it fell short of all 14 measured coefficients, typically by a third."}, "notes": ["BoltzTraP2 interpolated the bands from 170 k-points that symmetry leaves distinct, and misses further points near the edges by about 2 meV.", "Each mass is that of one parabolic band with as many electrons and the same conductivity or Seebeck coefficient.", "While one sign of carrier conducts, the coefficient depends on how the relaxation time changes with energy, and not on its length. The second set of values has scattering in proportion to the density of states, which in doped crystals missed measurements by more, nearly always falling short, and sometimes had the wrong sign.", "Doping only moves the Fermi level in the static crystal's bands, which is crude at 10²¹ per cm³. Phonon drag and polarons are left out, and whether the crystal can be so doped or so heated isn't calculated.", "The remaining notes are on the crystal's structure and ground state.", "In our tests on thirteen oxides of pentavalent V, the gap in r²SCAN was from 13% narrower than the measured one to 30% wider, and more often wider."], "caution": "Some of these results are doubtful; see the notes after them.", "structure": {"cell": {"a": 11.027, "b": 3.754, "c": 7.477, "beta": 102.52}, "sites": [["Ba", "2a", 0, 0, 0], ["V", "4i", 0.2341, 0, 0.6564], ["O", "4i", 0.0984, 0, 0.7062], ["O", "4i", 0.2485, 0, 0.4015], ["O", "4i", 0.3436, 0, 0.8507]], "relaxed_in": "r²SCAN", "starting_structure": "a guess, made by putting other elements into another crystal's structure, and relaxing or resizing it with learned potentials"}, "values": {"net_doping_per_cm3": [1e+18, 1e+19, 1e+20, 1e+21], "seebeck_coefficient_microvolt_per_K": {"300 K": [-856, -658, -460, -262], "600 K": [-893, -694, -496, -296], "900 K": [-901, -703, -504, -304]}, "seebeck_coefficient_with_scattering_by_density_of_states_microvolt_per_K": {"300 K": [-848, -650, -452, -258], "600 K": [-920, -722, -523, -325], "900 K": [-941, -743, -545, -346]}, "seebeck_coefficient_by_axis_microvolt_per_K": {"best conducting": {"300 K": [-868, -670, -471, -271], "600 K": [-895, -697, -498, -298], "900 K": [-902, -704, -505, -305]}, "second": {"300 K": [-842, -643, -445, -252], "600 K": [-894, -695, -497, -298], "900 K": [-904, -705, -507, -306]}, "third": {"300 K": [-770, -572, -374, -178], "600 K": [-830, -632, -433, -235], "900 K": [-850, -652, -454, -254]}}, "conductivity_over_relaxation_time_1e18_per_ohm_m_s": {"300 K": [0.0026, 0.026, 0.26, 2.6], "600 K": [0.0025, 0.025, 0.25, 2.5], "900 K": [0.0023, 0.023, 0.23, 2.3]}, "conductivity_over_relaxation_time_by_axis_1e18_per_ohm_m_s": {"best conducting": {"300 K": [0.0055, 0.056, 0.56, 5.7], "600 K": [0.0056, 0.056, 0.56, 5.6], "900 K": [0.0051, 0.051, 0.51, 5.1]}, "second": {"300 K": [0.0019, 0.019, 0.19, 1.9], "600 K": [0.0018, 0.018, 0.18, 1.8], "900 K": [0.0016, 0.016, 0.16, 1.6]}, "third": {"300 K": [0.00042, 0.0041, 0.041, 0.34], "600 K": [0.00022, 0.0022, 0.022, 0.2], "900 K": [0.00015, 0.0015, 0.015, 0.14]}}, "fermi_level_above_the_conduction_band_bottom_eV": {"300 K": [-0.2, -0.14, -0.08, -0.02], "600 K": [-0.44, -0.32, -0.2, -0.08], "900 K": [-0.69, -0.51, -0.33, -0.15]}, "conductivity_mass_in_electron_masses": {"300 K": [11, 11, 11, 11], "600 K": [11, 11, 11, 11], "900 K": [12, 12, 12, 12]}, "seebeck_mass_in_electron_masses": {"300 K": [17, 17, 17, 16], "600 K": [11, 11, 11, 11], "900 K": [7.8, 7.8, 7.8, 7.5]}, "highest_power_factor_over_relaxation_time_1e10_W_per_m_K2_s": {"300 K": 18, "600 K": 22, "900 K": 21}, "doping_at_that_power_factor_per_cm3": {"300 K": 1e+21, "600 K": 1e+21, "900 K": 1e+21}, "seebeck_coefficient_at_that_power_factor_microvolt_per_K": {"300 K": -262, "600 K": -296, "900 K": -304}, "gap_of_these_bands_eV": 4.53}, "ground_state": {"method": "r²SCAN", "program": "dft", "energy_above_hull_meV_per_atom": 72, "magnetic_order": "none"}, "notes_on_the_results": {"notes": ["The electrons are so heavy that they may hop rather than move in bands, which the calculation assumes.", "The bands are r²SCAN's, corrected by a fit to HSE06's own levels at 56 k-points. Near the edges the fit misses a point that is left out of it by about 4 meV, on average.", "The bands have a gap of 4.53 eV, against a gap of 3.26 eV in r²SCAN with spin–orbit coupling.", "Within 0.3 eV of their bottom, the conduction bands have minima at the zone-boundary point k = (0.5, 0.5, 0) (2 valleys), at the zone-boundary point k = (1, 0, 0) (one valley) and at a point near k = (1, 0.37, 0) (2 valleys, 0.07 eV higher). Here k is in the reciprocal axes of the conventional cell. Valleys with a barrier of under 15 meV between them count as one.", "The values without an axis are for grains of all orientations side by side. In so low a symmetry the axes are the conductivity's principal ones, which are found anew at each doping and temperature. It can conduct under 5% as well along the third as it does at best, so the coefficient there is of little use.", "The highest power factor is sought among the dopings of 10¹⁷ to 10²¹ per cm³ that give the coefficient the carriers' own sign, and leave the Fermi level within 0.5 eV of the gap. At 300, 600 and 900 K it is still rising at one of those limits.", "The remaining notes are on the crystal's structure and ground state.", "The crystal lies 72 meV per atom above another structure of this formula, one from the Materials Project in space group C222."]}, "run_times": {"this_property": ["r²SCAN+SOC single point with band energies, 4 runs (9 atoms, 60 k-points): from 8 s (bands at 13 k-points) to 21 s (bands at 123 k-points) on 16 vCPUs (AMD EPYC), summing to 55 s.", "Gaussian-process model of a hybrid's correction to the bands, 3 runs: 2 s each on 4 vCPUs (AMD EPYC), summing to 6 s.", "HSE06+SOC single point with band energies, 2 runs (9 atoms, 36 k-points, light settings): 49 s (bands at 19 k-points) and 54 s (bands at 24 k-points) on 16 vCPUs (AMD EPYC).", "BoltzTraP2, band interpolation and Boltzmann transport (9 atoms, 10 bands, 170 irreducible k-points): 6 s on 4 vCPUs (AMD EPYC).", "BoltzTraP2, band interpolation and search for valleys (9 atoms, 10 bands, 170 irreducible k-points): 3 s on 4 vCPUs (AMD EPYC).", "Together these used 43 vCPU-minutes."]}}